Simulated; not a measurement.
{"formula": "Pd4SbAs", "space_group": "Cmc2_1", "property": "plasma frequency and Fermi velocity", "method": {"name": "r²SCAN", "program": "The DFT code and BoltzTraP2 26.3.1", "known_error": "In our tests on 28 metals, its plasma frequencies missed the measured ones by 13% in the median and were mostly too high, most of all in the magnets Fe and FeSn, at 1.7 and 2.6 times the measured."}, "notes": ["BoltzTraP2 interpolated the bands from 465 irreducible k-points. The sums over the Fermi surface are at 300 K, without spin–orbit coupling. The plasma frequency is Drude's, unscreened. All electrons are taken to have one mean free path λ, which isn't calculated. Correlations that make electrons heavier are left out."], "caution": "The crystal's structure or ground state is in some doubt; see the notes after the results.", "values": {"plasma_frequency_eV": 2.93, "rms_fermi_velocity_1e5_m_per_s": 4.54, "resistivity_times_mean_free_path_1e-16_ohm_m2": 27.3, "lowest_plasma_frequency_eV": 2.85, "highest_plasma_frequency_eV": 3.04, "resistivity_times_mean_free_path_along_best_axis_1e-16_ohm_m2": 26.7, "resistivity_times_mean_free_path_along_worst_axis_1e-16_ohm_m2": 27.8}, "structure": {"cell": {"a": 3.33, "b": 17.499, "c": 6.825}, "sites": [["Pd", "4a", 0, 0.0382, 0], ["Pd", "4a", 0, 0.1781, 0.4019], ["Pd", "4a", 0, 0.3258, 0.5434], ["Pd", "4a", 0, 0.4093, 0.1827], ["Sb", "4a", 0, 0.4402, 0.8069], ["As", "4a", 0, 0.2065, 0.7756]], "relaxed_in": "r²SCAN", "starting_structure": "a calculated one from the Open Quantum Materials Database"}, "ground_state": {"method": "r²SCAN", "program": "dft", "energy_above_hull_meV_per_atom": 31, "magnetic_order": "none"}, "notes_on_the_results": {"notes": ["The plasma frequency is 3.04 eV along a, 2.89 along b and 2.85 along c, with a root mean square of 2.93. On their own k-mesh, these sums have 0.26 states per eV and atom at the Fermi level.", "The resistivity times λ is 26.7 × 10⁻¹⁶ Ω m² along b, 27.5 along a and 27.8 along c, with a harmonic mean of 27.3.", "The remaining notes are on the crystal's structure and ground state.", "Another structure of this formula, one from OQMD in space group Cmc2_1 too but with its atoms arranged differently, lies 30 meV per atom below the crystal."]}, "run_times": {"this_property": ["r²SCAN single point with band energies, 5 runs (12 atoms, 240 k-points): from 14 s (bands at 80 k-points) to 64 s (bands at 465 k-points) on 16 vCPUs (Intel Xeon), summing to 3.6 min.", "BoltzTraP2, band interpolation and Boltzmann transport, 3 runs (12 atoms): from 3 s (5 bands, 80 irreducible k-points) to 5 s (6 bands, 465 irreducible k-points) on 4 vCPUs (AMD EPYC), summing to 12 s.", "Together these used 58 vCPU-minutes."]}}